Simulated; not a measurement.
{"formula": "InSb", "space_group": "F-43m", "property": "a dopant's or impurity's charge states, levels and formation energy", "of": {"defect": "interstitial Fe"}, "series": ["Guests between the atoms in InSb (F-43m)", "Fe between the atoms in different crystals"], "results": {"r²SCAN+rVV10": {"method": {"name": "r²SCAN+rVV10 supercell at one k-point, searched from several starting structures in PBEsol, corrected for its size, and set against HSE06's band edges, with the energies of the states that are stable or nearly so from a larger supercell of 128 atoms", "program": "VASP 6.6.1 for the supercells and the alignment of the band edges, and our DFT code for the host's permittivities, gap in HSE06 and competing phases, with our own scripts for the search, the relaxations and the size correction", "known_error": "As it's run here, against 10 measured levels of interstitials (all in Si or Ge), this method was 0.08 eV off on average, or 7% of the gap (18% at worst), where guessing mid-gap is 27% off. Any that it didn't find in the gap (2) count as at its edge. That passed our mark. For impurities of all sorts it missed our pass mark in Ge, since it lacked over a fifth of the levels and it often mistook the change from one guest to another: 29 levels were 24% of the gap off on average, and mostly too high. The tests of the method as it's run here weren't blind: the calculation, and our rules for which values count, were refined after results on those cases had been seen, though nothing was fitted to them. Formation energies were checked only for 8 interstitial 3d metals in Si, and were 0.43 eV (16%) from measured ones on average, and mostly too low.", "formation_energies": "They are VASP's, all lowered by 0.03 eV, which is our DFT code's difference from it on single points at a charge of +1, each with its own elements. That is because VASP's PAW files here are lighter."}, "values": {"host_band_gap_in_HSE06_eV": 0.36, "stable_charges": [2, 1, 0], "further_charges_may_be_stable": true, "transition_levels": [{"charges": "+2/+1", "above_valence_band_eV": 0.03, "below_conduction_band_eV": 0.33}, {"charges": "+1/0", "above_valence_band_eV": null, "below_conduction_band_eV": null}], "formation_energy_with_fermi_level_at_valence_band_top_eV": {"+2": 1.63, "+1": 1.66, "0": null}, "formation_energy_with_fermi_level_in_mid_gap_eV": 1.84, "growth_for_these_energies": {"favours_the_defect": "most", "chemical_potentials_from_elements_at_0_K_eV": {"Fe": 0.0}, "in_equilibrium_with": ["elemental Fe"]}, "unpaired_electrons": {"+2": 4, "+1": 3}}, "bader_charges": {"method": "Bader's partition of r²SCAN+rVV10's density in our DFT code, on VASP's structures and spins, in units of e. They are usually much smaller than formal charges.", "by_the_cell's_charge": {"+2": {"guest": 0.58, "nearest_neighbours": [{"element": "In", "count": 3, "mean_charge": 0.53, "in_the_perfect_crystal": 0.53}, {"element": "Sb", "count": 4, "mean_charge": -0.59, "in_the_perfect_crystal": -0.53}]}, "+1": {"guest": 0.36, "nearest_neighbours": [{"element": "In", "count": 3, "mean_charge": 0.49, "in_the_perfect_crystal": 0.53}, {"element": "Sb", "count": 3, "mean_charge": -0.58, "in_the_perfect_crystal": -0.53}]}}}, "second_code": {"method": "Our DFT code repeated the stable states in r²SCAN+rVV10 as single points on VASP's structures and spins, with its own PAW files and its own energies of the elements. It then searched each for a lower electronic state, with the spin free and the atoms held. The structures, the band edges, any change in a larger supercell and any hydrogen-like estimate are taken from the first calculation, so those aren't checked.", "levels_above_valence_band": {"(+2/+1)": {"VASP_eV": 0.03, "dft_eV": 0.04, "difference_as_percent_of_the_gap": 2.8}}, "formation_energy_from_the_elements_in_mid_gap": {"VASP_eV": 1.86, "dft_eV": 1.84, "difference_as_percent": -1.4}, "search_by_charge": {"+2": "It found no state more than 0.05 eV lower.", "+1": "It found no state more than 0.05 eV lower."}}}, "HSE06": {"method": {"name": "HSE06 supercell at one k-point, with the atoms relaxed from where r²SCAN+rVV10 left them after a search in PBEsol, and corrected for its size, with r²SCAN+rVV10's changes of energy in a larger supercell of 128 atoms", "program": "Our DFT code, after the semilocal runs in VASP 6.6.1, with our own scripts for the search, the relaxations and the size correction", "known_error": "As it's run here, against 9 measured levels of interstitials (all in Si or Ge), this method was 0.13 eV off on average, or 12% of the gap (28% at worst), where guessing mid-gap is 26% off. Any that it didn't find in the gap (2) count as at its edge. That missed our pass mark, since it lacked over a fifth of the levels. It gave no value for 1 more. For impurities of all sorts it missed our pass mark in Ge, since it lacked over a fifth of the levels and it often mistook the change from one guest to another: 30 levels were 24% of the gap off on average, and mostly too high. The tests of the method as it's run here weren't blind: the calculation, and our rules for which values count, were refined after results on those cases had been seen, though nothing was fitted to them."}, "values": {"host_band_gap_eV": 0.36, "stable_charges": [2, 1, 0], "further_charges_may_be_stable": true, "transition_levels": [{"charges": "+2/+1", "above_valence_band_eV": 0.07, "below_conduction_band_eV": 0.29}, {"charges": "+1/0", "above_valence_band_eV": null, "below_conduction_band_eV": null}]}}, "DD-RSH-CAM": {"method": {"name": "DD-RSH-CAM supercell at one k-point, with the atoms relaxed from where r²SCAN+rVV10 left them after a search in PBEsol, and corrected for its size, with r²SCAN+rVV10's changes of energy in a larger supercell of 128 atoms", "program": "Our DFT code, after the semilocal runs in VASP 6.6.1, with our own scripts for the search, the relaxations and the size correction", "known_error": "As it's run here, against 9 measured levels of interstitials (all in Si or Ge), this method was 0.23 eV off on average, or 20% of the gap (54% at worst), and mostly too high, where guessing mid-gap is 26% off. Any that it didn't find in the gap (2) count as at its edge. That missed our pass mark, since it lacked over a fifth of the levels. It gave no value for 1 more. For impurities of all sorts it missed our pass mark in Ge, since it lacked over a fifth of the levels and it often mistook the change from one guest to another: 30 levels were 23% of the gap off on average, and mostly too high. The tests of the method as it's run here weren't blind: the calculation, and our rules for which values count, were refined after results on those cases had been seen, though nothing was fitted to them."}, "values": {"host_band_gap_eV": 0.44, "stable_charges": null, "transition_levels": [{"charges": "+2/+1", "above_valence_band_eV": null, "below_conduction_band_eV": null}, {"charges": "+1/0", "above_valence_band_eV": null, "below_conduction_band_eV": null}]}}}, "agreement": "The functionals r²SCAN+rVV10 and HSE06 agree that this defect can turn positive (a donor level), and that it is stable at a charge of +2, +1 and 0. A level counts here however deep it is, and needn't dope the crystal. Further charges may be stable in each. The defect has no settled list of charges in DD-RSH-CAM. The one level that can be compared is (+2/+1): r²SCAN+rVV10 and HSE06 put it 8% and 19% of the way up their gaps, and differ by 11% of the gap. Levels that aren't settled in r²SCAN+rVV10, HSE06 and DD-RSH-CAM are left out of this comparison, and may differ more. These results aren't independent: the hybrids start from r²SCAN+rVV10's structures and spins, or from each other's, and try no other charge, and r²SCAN+rVV10 takes HSE06's band edges.", "formation_energy_from_the_elements_in_mid_gap": {"about": "The guest comes from its element at 0 K, and any atom that it replaces returns to its own, so no compound limits their chemical potentials. The Fermi level is in the middle of HSE06's gap, and each method has its own lowest charge there. The elements have r²SCAN's structures and magnetic orders in each method, but for weak moments and moves worth under 0.05 eV, and any change that r²SCAN found in a larger supercell is added in each. Unless it's noted otherwise, the r²SCAN and rev-vdW-DF2 values are VASP's, shifted by our DFT code's difference from it on single points in r²SCAN. The HSE06 value comes from the same code and supercells as its levels, with no dispersion forces. The rev-vdW-DF2 value comes from single points in VASP on r²SCAN's structures and spins, at each charge within 0.5 eV of the lowest in r²SCAN. HSE06's and rev-vdW-DF2's formation energies haven't been checked against measurements. The charge in mid-gap is +1 in r²SCAN+rVV10, +2 in rev-vdW-DF2.", "r²SCAN+rVV10": {"program": "VASP, shifted towards our DFT code", "charge": 1, "energy_eV": 1.84}, "HSE06": {"no_value": "It isn't settled in this method."}, "rev-vdW-DF2": {"program": "VASP, shifted towards our DFT code", "charge": 2, "energy_eV": 2.08}, "agreement": {"on_the_sign": "they agree", "spread_eV": 0.24, "spread_as_percent_of_the_mean_size": 12}}, "explaining_quantities": {"about": "These are for the first supercell, and the charges that came out stable, except those whose energy is only an estimate. Each functional relaxes from the last one's structure, and stops once it's predicted to gain under 8 meV more (16 in r²SCAN, after its first step), so distances may be a few hundredths of an Å off its own minimum, or still the last one's. One k-point can split bonds that should be equal, by as much as 6% for a soft centre in a narrow gap, and so a splitting of that size doesn't show a real distortion. A guest's move off its site may be false too. Orbitals are Kohn–Sham ones at the supercell's one k-point, which misses the band edges, and count from that functional's own valence-band top with no correction for the cell's charge, so they aren't transition levels. The nearest atoms needn't all be bonded.", "host_band_edges_on_r²SCAN+rVV10's_structure_with_the_mean_potentials_aligned": {"r²SCAN+rVV10": {"valence_band_top_eV": 0.0, "conduction_band_bottom_eV": 0.11}, "HSE06": {"valence_band_top_eV": -0.2, "conduction_band_bottom_eV": 0.16}}, "host_static_permittivity_in_HSE06_principal_values": [16.0, 16.0, 16.0], "r²SCAN+rVV10": {"moments_and_shares": "within VASP's atomic spheres", "by_charge": {"+2": {"nearest_atoms_Å": {"Sb": [2.75, 2.76, 2.78, 2.81], "In": [3.16, 3.32, 3.32, 3.38, 3.38]}, "largest_move_of_a_host_atom_Å": 0.15, "the_cell's_moment_μB": 4, "moment_on_the_guest_μB": 3.23, "highest_filled_orbital": {"eV": -0.14, "percent_on_the_guest": 2}, "lowest_empty_orbital": {"eV": 0.33, "percent_on_the_guest": 74}}, "+1": {"nearest_atoms_Å": {"Sb": [2.67, 2.67, 2.75], "In": [2.82, 2.83, 2.83]}, "largest_move_of_a_host_atom_Å": 0.12, "the_cell's_moment_μB": 3, "moment_on_the_guest_μB": 2.85, "highest_filled_orbital": {"eV": -0.09, "percent_on_the_guest": 32}, "lowest_empty_orbital": {"eV": 1.1, "percent_on_the_guest": 30}}}}, "HSE06": {"moments_and_shares": "Hirshfeld's and Voronoi's, in our DFT code", "by_charge": {"+2": {"nearest_atoms_Å": {"Sb": [2.77, 2.78, 2.82, 2.86], "In": [3.19, 3.31, 3.32, 3.39, 3.38]}, "largest_move_of_a_host_atom_Å": 0.16, "the_cell's_moment_μB": 4, "moment_on_the_guest_μB": 3.49, "highest_filled_orbital": {"eV": -0.2, "percent_on_the_guest": 1}, "lowest_empty_orbital": {"eV": 1.03, "percent_on_the_guest": 55}}, "+1": {"nearest_atoms_Å": {"Sb": [2.69, 2.7, 2.76], "In": [2.83, 2.84, 2.84]}, "largest_move_of_a_host_atom_Å": 0.12, "the_cell's_moment_μB": 3, "moment_on_the_guest_μB": 2.92, "highest_filled_orbital": {"eV": -0.18, "percent_on_the_guest": 1}, "lowest_empty_orbital": {"eV": 1.48, "percent_on_the_guest": 5}}}}, "DD-RSH-CAM": {"moments_and_shares": "Hirshfeld's and Voronoi's, in our DFT code", "by_charge": {"+2": {"is_settled": false, "nearest_atoms_Å": {"Sb": [2.81, 2.82, 2.85, 2.89], "In": [3.2, 3.32, 3.33, 3.38, 3.39]}, "largest_move_of_a_host_atom_Å": 0.17, "the_cell's_moment_μB": 4, "moment_on_the_guest_μB": 3.76, "highest_filled_orbital": {"eV": -0.19, "percent_on_the_guest": 0}, "lowest_empty_orbital": {"eV": 1.06, "percent_on_the_guest": 18}}}}}, "structure": {"host": {"relaxed_in": "r²SCAN+rVV10", "relaxed_by": "our DFT code", "cell": {"a": 6.521}, "sites": [["In", "4a", 0, 0, 0], ["Sb", "4c", 0.25, 0.25, 0.25]], "starting_structure": "a measured one from the Crystallography Open Database"}, "defect_in_r²SCAN+rVV10": {"supercell_vectors_Å": [[9.781, 0.0, -9.781], [0.0, 9.781, -9.781], [9.781, 9.781, 0.0]], "the_16_nearest_atoms_from_the_guest_by_charge_Å": {"+2": [["Sb", -1.68, 1.47, 1.61], ["Sb", 1.62, 1.48, -1.68], ["Sb", 1.54, -1.75, 1.53], ["Sb", -1.57, -1.72, -1.57], ["In", -0.02, 3.16, -0.03], ["In", -0.04, -0.13, 3.31], ["In", 3.32, -0.13, -0.04], ["In", -3.38, -0.13, -0.02], ["In", -0.01, -0.13, -3.38], ["In", -0.03, -3.54, -0.03], ["Sb", 1.61, 4.74, 1.61], ["Sb", -1.66, 4.74, -1.67], ["Sb", 1.62, 1.51, 4.86], ["Sb", 4.87, 1.51, 1.62], ["Sb", -4.92, 1.51, -1.68], ["Sb", -1.68, 1.51, -4.93]], "+1": [["Sb", -2.38, -0.86, -0.87], ["Sb", 0.88, -0.87, 2.37], ["Sb", 0.94, 2.42, -0.93], ["In", -0.69, -2.64, 0.69], ["In", 2.65, 0.73, 0.68], ["In", -0.7, 0.75, -2.64], ["Sb", -2.34, 2.41, 2.33], ["In", -0.75, 0.79, 4.0], ["In", -4.01, 0.8, 0.76], ["In", -0.71, 4.04, 0.7], ["Sb", 0.93, -0.92, -4.2], ["Sb", 4.2, -0.93, -0.96], ["Sb", 0.95, -4.2, -0.97], ["In", 2.57, -2.54, -2.59], ["Sb", -2.35, -4.17, 2.34], ["Sb", 4.2, 2.38, 2.34]]}}}, "notes": {"on all the methods": ["Charges from +4 to −2 were calculated, in a supercell of 54 atoms whose images lie 13.8 Å apart. There, at one mean-value k-point, away from Γ, VASP relaxed 77 defect structures with PBEsol, and then, with r²SCAN+rVV10, the best at each charge that the defect held. A relaxation stops, often at its first step in the second functional, once it is predicted to gain under 4 meV more in the first or 8 meV in the second (16 after its first step), and that gain is counted. One that runs out of steps may have up to 50 meV left. The size correction (after Kumagai and Oba) uses a static permittivity of 16.0, from our DFT code's perturbation theory with HSE06. That permittivity may not be converged. Of the structures in PBEsol, 24 began from random places, at charges of +2 and +1. Where PBEsol left other forms near the best there, the lowest few were relaxed in r²SCAN+rVV10 too. Last, six in PBEsol began from the best structure of a nearby charge. That stage, with its finds carried to nearby charges, lowered the first supercell's own state by 0.11 eV at +1 and 0.10 eV at 0.", "Only its likeliest places and some random ones were calculated, so a lower one may have been missed.", "A guest that takes a host atom's site, and leaves that atom between the others, can count as this defect too, but the search often misses such forms. The values aren't compared with those of the two as separate defects, which may cost less.", "Only the nearest neighbours are listed, so longer bonds may be left out.", "Every value leaves out spin–orbit coupling.", "The host was relaxed with its symmetry kept. On a coarser k-mesh that both codes took, VASP's gap with the supercell's PAW files differs from our DFT code's in HSE06 by +0.021 eV (+5.8%), and in DD-RSH-CAM by +0.098 eV (+22.5%). The conduction-band bottom is set by our DFT code's gap, so depths below it from VASP's cells would change by as much against VASP's own.", "DD-RSH-CAM's share of exact exchange comes from the electronic permittivity in HSE06, since r²SCAN nearly closes the gap, and wasn't made self-consistent. Fitted to the screening in the random-phase approximation on r²SCAN's bands, its inverse range is 1.12 Å⁻¹.", "Spin–orbit coupling closes the host's gap in r²SCAN, or nearly does, and may invert its bands, so that gap's change may understate how far the edges move.", "The search can still miss a lower structure. In 91 settled defects of a random sample, twelve further random starting structures at each charge that they held lowered the least energy at some Fermi level by over 0.1 eV in 11, in r²SCAN's first supercell. The median of those falls was 0.4 eV (17% of the gap), and the largest 1.9 eV. Counting unstable charges too, 27 of 424 states fell by over 0.1 eV. This record's values include no such further random structures.", "At a charge of +1 and 0, the stage with random starts replaced the search's earlier state, for a gain of under 0.5 eV. That earlier state didn't go on to any larger supercell or hybrid, where it could be the lower. ", "These energies rest on one k-point, even in the larger supercell. ", "To scale any error here, 0.1 eV is 28% of this crystal's gap in HSE06. The tests and other runs of ours that the methods' notes cite mostly used earlier builds of the programs."], "on r²SCAN+rVV10": ["Aligned by the mean electrostatic potential, HSE06's valence-band top lies 0.20 eV below r²SCAN+rVV10's, and its conduction-band bottom 0.05 eV above r²SCAN+rVV10's, whose gap is 0.11 eV with the supercell's settings. Spin–orbit coupling is left out, and may narrow that gap by up to a few tenths of an eV. Unless it is said below, a deep level stays put while those edges move, so its depth changes by that edge's shift.", "With r²SCAN+rVV10, VASP also relaxed the states that are stable or nearly so in a larger supercell, of 128 atoms whose images lie 18.4 Å apart, and corrected them likewise. That changed their energies by +0.06 eV at +2 and +0.04 eV at +1. Relaxations with four k-points were also run there, but one of them didn't finish, moved the far atoms too or let a carrier into a band, so these energies are the one k-point's. The results include those changes, while the structures are the first cell's. Any other charge takes the change of the nearest one that was repeated. Counting from the valence-band top, the first cell alone gave (+2/+1) at 0.06 eV; (+1/0) not settled.", "The level (+1/0) isn't given: a further electron may well be held like the one before it, but this method can't show how deeply. It isn't known whether the defect can turn negative.", "At a charge of +2, with four unpaired electrons and 90% of the atoms' spin on one Fe, it has 4 Sb at 2.75 to 2.81 Å and 3 In at 3.16 to 3.32 Å. At a charge of +1, with three unpaired electrons and 98% of the atoms' spin on one Fe, it has 3 Sb at 2.67 to 2.75 Å and 3 In at 2.83 Å.", "Where Fe has a partly filled d or f shell, its levels are less sure, since r²SCAN misplaces such a shell. That near the valence-band top, and at so high a charge, (+2/+1) may not lie in the gap at all, given the error of the correction for the cell's size.", "These further numbers aren't settled. By r²SCAN+rVV10's own states, at +4, +2, +1, 0, −1 and −2, (+1/0) lies 0.68 eV inside the conduction band.", "These numbers aren't settled, and are only for information. With the Fermi level at the valence-band top, the formation energy came out at 2.02 eV or less at a charge of 0. A bound isn't a run's energy, but that of the next charge with a weakly bound carrier added.", "With the Fermi level at the valence-band top, the formation energy is 4.17 eV at a charge of −1 and 5.71 eV at −2. By these runs those charges are never stable, and in a larger cell the defect may not keep them.", "No formation energy is given at a charge of +4, where the spin that lay lowest in PBEsol had some of its charge in a band, so that the one that was kept may be an excited state.", "The level (+2/+1) lies inside r²SCAN's own valence band, and would leave the gap if it moved with that edge to HSE06's.", "The chemical potentials rest on energies at 0 K in r²SCAN+rVV10, by our DFT code, of the elements, the host and any competing phases, each relaxed within its symmetry and searched for lower magnetic states in small cells. Those phases were picked from lists of known and predicted crystals by earlier calculations and learned potentials' estimates, so one may have been missed. Unmeasured cells that seem to be only the host with a little of the guest weren't counted."], "on HSE06": ["Our DFT code then relaxed the perfect cell and eight of the defect's structures in HSE06, on the same lattice but without dispersion forces. The perfect cell's atoms hardly moved. The valence-band top is the perfect cell's highest level, moved by HSE06's step from its k-point to the true top, and the gap of 0.4 eV is HSE06's by our DFT code. Spin–orbit coupling is left out, and may narrow that gap by up to a few tenths of an eV.", "At each structure's end our DFT code searched for a lower electronic state, with the net spin free. The atoms were held in that search, so it can miss a state that is lower only once they have moved. At a charge of 0 the state that counts is that search's, with four unpaired electrons, and lies 0.22 eV below the state with two unpaired electrons from which the search began, which is part of its gain on relaxing.", "With r²SCAN+rVV10, VASP also relaxed the states that are stable or nearly so in a larger supercell, of 128 atoms whose images lie 18.4 Å apart, and corrected them likewise. That changed their energies by +0.06 eV at +2 and +0.04 eV at +1. Relaxations with four k-points were also run there, but one of them didn't finish, moved the far atoms too or let a carrier into a band, so these energies are the one k-point's. HSE06 wasn't run in that cell, and its energies at those charges are given the same changes. Any other charge takes the change of the nearest one that was repeated.", "As the Fermi level rises through the gap, the defect's charge goes from +2 to +1, then 0. (+2/+1) lies 0.07 eV above the valence-band top and 0.29 eV below the conduction-band bottom. (+1/0) isn't settled: at a charge of 0, a further electron may well be held like the one before it, but this method can't show by how much. It isn't known whether the defect can turn negative.", "Counting from the valence-band top, the study from r²SCAN+rVV10's energies, in the same gap, has (+2/+1) at 0.03 eV; (+1/0) not settled.", "At a charge of +2, with four unpaired electrons and 87% of the atoms' spin on one Fe, it has 4 Sb at 2.77 to 2.86 Å and 4 In at 3.19 to 3.38 Å. At a charge of +1, with three unpaired electrons and 96% of the atoms' spin on one Fe, it has 3 Sb at 2.69 to 2.76 Å and 3 In at 2.83 Å.", "In HSE06 some of the charge is in a band at a charge of +4, so that state is left out.", "The defect's own relaxation in HSE06 gained 0.03 eV at +2, 0.02 eV at +1, 0.49 eV at 0, 0.32 eV at −1 and 0.77 eV at −2.", "Where Fe has a partly filled d or f shell, its levels are less sure, since its starting structures and spins come from semilocal functionals, and a hybrid too can misplace such a shell. That near the valence-band top, and at so high a charge, (+2/+1) may not lie in the gap at all, given the error of the correction for the cell's size.", "These further numbers aren't settled. By HSE06's own states, at +4, +2, +1, 0, −1 and −2, (+1/0) lies 0.86 eV inside the conduction band. The energy of so spread an electron depends on the cell. At its one k-point, the perfect crystal's lowest empty level lies 1.20 eV above the conduction-band bottom, and the electron gains up to 0.07 eV by exchange with itself."], "on DD-RSH-CAM": ["Our DFT code then relaxed the perfect cell and eight of the defect's structures in DD-RSH-CAM, on the same lattice but without dispersion forces. The perfect cell's atoms hardly moved. The valence-band top is the perfect cell's highest level, moved by DD-RSH-CAM's step from its k-point to the true top, and the gap of 0.4 eV is DD-RSH-CAM's by our DFT code. Spin–orbit coupling is left out, and may narrow that gap by up to a few tenths of an eV. DD-RSH-CAM's share of exact exchange falls from 100% at short range to 7% at long range, which is the inverse of the crystal's electronic permittivity, and is half way between at 0.4 Å.", "At each structure's end our DFT code searched for a lower electronic state, with the net spin free. The atoms were held in that search, so it can miss a state that is lower only once they have moved. At a charge of 0 the state that counts is that search's, with four unpaired electrons, and lies 0.13 eV below the state with two unpaired electrons from which the search began, which is part of its gain on relaxing.", "With r²SCAN+rVV10, VASP also relaxed the states that are stable or nearly so in a larger supercell, of 128 atoms whose images lie 18.4 Å apart, and corrected them likewise. That changed their energies by +0.06 eV at +2 and +0.04 eV at +1. Relaxations with four k-points were also run there, but one of them didn't finish, moved the far atoms too or let a carrier into a band, so these energies are the one k-point's. DD-RSH-CAM wasn't run in that cell, and its energies at those charges are given the same changes. Any other charge takes the change of the nearest one that was repeated.", "As the Fermi level rises through the gap, the defect's charge seems to go from +2 to +1, then 0. (+2/+1) isn't settled: at a charge of +1, a further electron may well be held like the one before it, but this method can't show by how much. (+1/0) isn't settled: at a charge of +1, a further electron may well be held like the one before it, but this method can't show by how much. It isn't known whether the defect can turn negative.", "Counting from the valence-band top, the study from r²SCAN+rVV10's energies, in HSE06's gap of 0.4 eV, has (+2/+1) at 0.03 eV; (+1/0) not settled. That puts (+2/+1) 0.33 eV below HSE06's conduction-band bottom.", "At a charge of +2, with four unpaired electrons and 94% of the atoms' spin on one Fe, it has 4 Sb at 2.81 to 2.89 Å and 5 In at 3.20 to 3.39 Å.", "In DD-RSH-CAM some of the charge is in a band at a charge of +4, so that state is left out.", "At a charge of −2 the run of a structure that isn't among the stable ones in r²SCAN didn't finish soundly, and is left out.", "The defect's own relaxation in DD-RSH-CAM gained 0.09 eV at +2, 0.04 eV at +1, 0.88 eV at 0 and 0.75 eV at −1.", "Where Fe has a partly filled d or f shell, its levels are less sure, since its starting structures and spins come from semilocal functionals, and a hybrid too can misplace such a shell.", "These further numbers aren't settled. By DD-RSH-CAM's own states, at +4, +2, +1, 0 and −1, (+2/+1) lies 0.46 eV inside the conduction band, and (+1/0) lies 0.64 eV inside the conduction band."]}, "run_times": ["HSE06 single point, with a search for lower states, in our DFT code (54 atoms): 318 s on 8 vCPUs (AMD EPYC).", "HSE06 relaxation, with a search for lower states, in our DFT code, 10 runs (54 to 55 atoms): 231 to 18,921 s each on 8 vCPUs (AMD EPYC, Intel Xeon).", "HSE06 band edges of the host in our DFT code (2 atoms): 9 s on 16 vCPUs (Intel Xeon).", "DD-RSH-CAM single point, with a search for lower states, in our DFT code (54 atoms): 512 s on 8 vCPUs (AMD EPYC).", "DD-RSH-CAM relaxation, with a search for lower states, in our DFT code, 9 runs (54 to 55 atoms): 279 to 25,310 s each on 8 vCPUs (AMD EPYC, Intel Xeon).", "DD-RSH-CAM band edges of the host in our DFT code (2 atoms): 11 s on 16 vCPUs (Intel Xeon).", "DD-RSH-CAM relaxation, with a search for lower states, in our DFT code, which ended unfinished: 21,603 s on 8 vCPUs (Intel Xeon).", "HSE06 single point of a reference in our DFT code (1 atoms): 43 s on 8 vCPUs (AMD EPYC).", "r²SCAN+rVV10 single point, with a search for lower states, in our DFT code, 3 runs (54 to 55 atoms): 98 to 207 s each on 8 vCPUs (AMD EPYC).", "r²SCAN+rVV10 single point of a reference in our DFT code (1 atoms): 4 s on 8 vCPUs (AMD EPYC)."]}